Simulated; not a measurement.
{"formula": "NaScVBr6", "space_group": "P-31c", "property": "orbital make-up of the electronic states", "method": {"name": "r²SCAN+U+rVV10 (U = 1 eV on V), with Löwdin's projections of the states", "program": "our DFT code", "known_error": "In our tests on eleven compounds of Cr to Ni, VASP's U, which acts on other orbitals than our DFT code's, gave the d states 1 to 9 points more of the valence edge, in one made the lowest empty state another band's, and moved the d states' centre up by up to 0.4 eV and the anion's p down by up to 0.6 in the five where those were compared, while another choice of orbitals often changes a share by 10 to 60% of itself."}, "notes": ["Our DFT code projects the states on free atoms' orbitals, made orthogonal by Löwdin's method, and our own script averages over energy, so counts and shares are approximate.", "A shell's centre is the mean energy of the middle 80% of its filled states, over all its element's atoms, and its marks are the means around their 10% and 90% points. Its count includes its share of the bonds, so a formally empty shell has one too.", "Energies are from the valence-band top, and states are counted down to −17 eV. A shell may have gaps between its marks, so its centre is a mean and needn't be a level. Weight in a distant band can pull a mark far out, and the centre too.", "The U lowers the filled states of the shell that it acts on and raises the empty ones, so these figures depend on its size.", "The shares of the highest filled and the lowest empty state are means over any states that are degenerate with them. Those within 0.3 eV can differ, since a flatter band nearby can outweigh that state.", "The rest of the states lies in shells that aren't named, such as most elements' outer s, or in no orbital, as between the atoms. Most metals' empty p shells aren't projected on, so their neighbours' counts and shares take in part of that weight.", "The d shell of Sc is wide enough to take in part of the neighbours' states, so its weight in the filled states can be too high.", "These states are calculated without spin–orbit coupling, which would split Br 4p.", "The remaining notes are on the crystal's structure and ground state.", "In our tests on five chlorides and bromides, the gap in r²SCAN with a U was up to 1.5 eV too narrow.", "r²SCAN+U+rVV10 can choose the wrong magnetic order, or give one to a crystal that really has none."], "caution": "The crystal's structure or ground state is in some doubt; see the notes after the results.", "structure": {"cell": {"a": 6.725, "c": 12.827}, "sites": [["Na", "2b", 0, 0, 0], ["Sc", "2c", "1/3", "2/3", 0.25], ["V", "2d", "2/3", "1/3", 0.25], ["Br", "12i", 0.0003, 0.3553, 0.6321]], "relaxed_in": "r²SCAN+U+rVV10 (U = 1 eV on V)", "starting_structure": "a calculated one from the Alexandria database"}, "values": {"filled_shells": {"Sc 3d": {"electrons_per_atom": 1.5, "centre_eV": null, "lower_mark_eV": null, "upper_mark_eV": -2.2}, "V 3d": {"electrons_per_atom": 3.7, "centre_eV": -0.8, "lower_mark_eV": -3.5, "upper_mark_eV": 0.0}, "Br 4p": {"electrons_per_atom": 5.5, "centre_eV": -2.94, "lower_mark_eV": -4.3, "upper_mark_eV": -1.7}}, "shares_within_0.3_eV_of_the_valence_band_top_percent": {"V 3d": 84, "Br 4p": 14, "Sc 3d": 1, "the rest": 1}, "shares_within_0.3_eV_of_the_conduction_band_bottom_percent": {"Sc 3d": 87, "Br 4p": 8, "V 3d": 2, "the rest": 3}, "shares_of_the_highest_filled_state_percent": {"V 3d": 78, "Br 4p": 20, "Sc 3d": 1}, "shares_of_the_lowest_empty_state_percent": {"Sc 3d": 86, "Br 4p": 7, "V 3d": 2, "the rest": 6}, "other_spins_edge_below_the_valence_band_top_eV": 1.45, "other_spins_edge_above_the_conduction_band_bottom_eV": 0.02, "top_and_bottom_have_opposite_spins": true}, "ground_state": {"method": "r²SCAN+U+rVV10", "program": "our DFT code", "energy_above_hull_meV_per_atom": 14, "magnetic_order": "ferromagnetic", "kind_of_order_is_decided_in_this_method": false}, "notes_on_the_results": {"notes": ["Part of Sc 3d lies far down, among the s bands, which pull its lower mark down to −10.3 eV, and can pull its centre too, which comes out at −3.51 eV, so neither is given as a value.", "The remaining notes are on the crystal's structure and ground state.", "The magnetic order is undecided, since the lowest states are too close to rank with confidence."]}, "run_times": {"this_property": ["Our DFT code, r²SCAN+U+rVV10 single point with density of states (18 atoms, 75 k-points, 500-point k-mesh for the density of states, spin-polarised): 1.7 min on 16 vCPUs (Intel Xeon)."]}}